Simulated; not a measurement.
{"formula": "SrCa4S5", "space_group": "C2/m", "property": "spin–orbit splittings at the band edges", "method": {"name": "r²SCAN with spin–orbit coupling", "program": "dft", "known_error": "In our tests on 11 semiconductors with no atom heavier than tellurium, r²SCAN's split-off energies were typically 5% under the measured ones (in Carrier and Wei, arXiv:cond-mat/0403409), while its gaps are usually too narrow, and its spin splittings have had only one test against measurement (Sakano et al., arXiv:1205.3005)."}, "notes": ["The bands, and so the gap, were made self-consistent with spin–orbit coupling, with no atom moved.", "The crystal has an inversion, which with time reversal keeps every level twofold, so no band's spins are split.", "Coordinates of k are in the reciprocal axes of the conventional cell.", "The remaining notes are on the crystal's structure and ground state.", "The gap in r²SCAN is typically 20 to 30% too narrow, by our tests."], "values": {"r²SCAN_gap_without_the_coupling_eV": 2.82, "r²SCAN_gap_with_the_coupling_eV": 2.79, "valence_top_at": "Γ", "conduction_bottom_at": "zone-boundary point k = (1, 0, 0)", "valence_split_off_energy_eV": 0.093, "valence_spin_splitting_meV": 0, "valence_spin_splitting_coefficient_α_eV_Å": 0, "conduction_spin_splitting_meV": 0, "conduction_spin_splitting_coefficient_α_eV_Å": 0}, "structure": {"cell": {"a": 13.527, "b": 4.077, "c": 9.996, "beta": 119.49}, "sites": [["Sr", "2a", 0, 0, 0], ["Ca", "4i", 0.2001, 0, 0.7967], ["Ca", "4i", 0.4008, 0, 0.5986], ["S", "2c", 0, 0, 0.5], ["S", "4i", 0.203, 0, 0.3069], ["S", "4i", 0.3954, 0, 0.1051]], "relaxed_in": "r²SCAN", "starting_structure": "a calculated one from the Alexandria database"}, "ground_state": {"method": "r²SCAN", "program": "dft", "energy_above_hull_meV_per_atom": 11, "magnetic_order": "none"}, "notes_on_the_results": {"notes": ["Without the coupling, the valence edge at Γ has three levels within 5.7 meV. With it, the second pair of levels there lies 3.5 meV lower than the first, and the third 95 meV lower. That fits one threefold level which the crystal field has split, with a split-off energy of 93 meV, though the levels' orbitals weren't examined.", "Without the coupling, the conduction edge isn't a threefold level that lies clear of the other bands, so it gets no split-off energy."]}, "run_times": {"this_property": ["r²SCAN+SOC single point with band energies (10 atoms, 48 k-points, with a search for the band edges over many further k-points): 17 s on 16 vCPUs (AMD EPYC)."]}}